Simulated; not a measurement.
{"formula": "Se2S", "space_group": "C2", "property": "lattice thermal conductivity", "of": {"temperature_K": 600}, "method": {"name": "the phonons' Boltzmann equation with three-phonon, four-phonon and isotope scattering, and wave-like tunnelling between branches, on forces from r²SCAN+rVV10", "program": "The DFT code, phono3py 4.13 and FourPhonon 1.3, with our own scripts for the force constants", "known_error": "In our test of r²SCAN+rVV10 near 300 K on 14 crystals of layers or chains, and none of molecules, it was typically a factor of 1.4 from the measured value, and mostly too high."}, "notes": ["Se and S are ordered here on sites with like surroundings, over which a real sample may mix them at random. The conductivity is the ordered model's. Scattering by disorder is left out, so the disordered alloy's may be several times lower, above all where it mixes unlike masses.", "The conductivity is a mean over directions, for the perfect lattice as it is at 0 K, whether or not that survives to this temperature.", "The force constants were fitted to the forces in 252 randomly displaced supercells, with Born charges found by perturbation theory with r²SCAN.", "Across weak bonds the value is the least sure: in three layered crystals, other random supercells moved it by 11 to 24%, and the ratio of the best direction to the worst by up to 37%.", "The strongest bonds set the cubic forces' share, which says little of a loosely held atom.", "The carriers' medians are weighted by the heat that each mode carries, and that of the free path needn't be the product of the other two. These medians follow whichever modes still carry the heat, so more scattering can raise them.", "The carriers' speed along a direction is only its part that way, and the figures that name no direction are of the mean.", "Branches are counted from the lowest at each wavevector.", "The phonons' mesh has 5,610 wavevectors, and a listed mode's share of the heat is that of all its equivalent wavevectors together. The modes nearest Γ also stand for the longer waves that the mesh misses, so their shares, and those of the lowest frequencies, depend on the mesh. The four-phonon rates are sampled at random, so the lifetime and share of a mode that is scattered mostly that way can be far off.", "Tunnelling between branches is in the conductivity, and is left out of the shares of the heat and of the medians.", "Wavevectors q are in the reciprocal axes of the conventional cell.", "The remaining notes are on the crystal's structure and ground state.", "The gap in r²SCAN+rVV10 is typically 20 to 30% too narrow, by our tests."], "caution": "Some of these results are doubtful; see the notes after them.", "values": {"conductivity_W_per_m_K": 0.91, "conductivity_by_axis_W_per_m_K": {"a": 0.47, "b": 0.38, "c": 1.9}, "isotopically_pure_conductivity_W_per_m_K": 0.92, "conductivity_in_100_nm_grains_W_per_m_K": 0.82, "conductivity_by_axis_within_one_100_nm_grain_W_per_m_K": {"a": 0.42, "b": 0.35, "c": 1.7}, "frequency_below_which_heat_is_carried_in_100_nm_grains_cm-1": {"50%": 45, "90%": 100}, "percent_of_heat_by_the_lowest_three_branches_in_100_nm_grains": 86, "lattice_thermal_diffusivity_mm2_per_s": 0.59, "isochoric_heat_capacity_MJ_per_m3_K": 1.56, "heat_carriers": {"median_free_path_nm": 5.1, "median_speed_km_per_s": 1.9, "median_lifetime_ps": 2.4, "percent_of_heat_capacity_that_carries_half_the_heat": 2.4}, "heat_carriers_along_the_best_direction": {"median_speed_km_per_s": 1.9, "median_lifetime_ps": 2.4, "percent_of_heat_capacity_that_carries_half_the_heat": 1.7}, "heat_carriers_along_the_worst_direction": {"median_speed_km_per_s": 1.0, "median_lifetime_ps": 2.4, "percent_of_heat_capacity_that_carries_half_the_heat": 1.1}, "frequency_below_which_heat_is_carried_cm-1": {"50%": 43, "90%": 97}, "percent_of_heat_by_frequency_cm-1": {"0 to 20": 16, "20 to 40": 30, "40 to 60": 29, "60 to 80": 12, "80 to 100": 5, "100 to 120": 2, "120 to 140": 2, "over 140": 5}, "percent_of_heat_by_branch": {"1": 24, "2": 29, "3": 35, "4": 5, "5": 4, "6": 2, "7 to 9": 1}, "modes_that_carry_the_most_heat": [{"branch": 3, "at": "q = (0, 0, 1/15)", "equivalent_wavevectors": 2, "frequency_cm-1": 22, "speed_km_per_s": 4.7, "lifetime_ps": 31, "percent_of_heat": 3.4}, {"branch": 2, "at": "q = (1/11, 0, 0)", "equivalent_wavevectors": 2, "frequency_cm-1": 8, "speed_km_per_s": 2.9, "lifetime_ps": 70, "percent_of_heat": 2.4}, {"branch": 3, "at": "q = (0, 1/17, 1/15)", "equivalent_wavevectors": 4, "frequency_cm-1": 25, "speed_km_per_s": 4.3, "lifetime_ps": 7.8, "percent_of_heat": 1.1}, {"branch": 1, "at": "q = (1/11, 1/17, 0)", "equivalent_wavevectors": 4, "frequency_cm-1": 7, "speed_km_per_s": 1.9, "lifetime_ps": 37, "percent_of_heat": 1.0}, {"branch": 2, "at": "q = (1/11, 1/17, 0)", "equivalent_wavevectors": 4, "frequency_cm-1": 13, "speed_km_per_s": 3.3, "lifetime_ps": 11, "percent_of_heat": 0.9}, {"branch": 3, "at": "q = (1/11, 1/17, −1/15)", "equivalent_wavevectors": 4, "frequency_cm-1": 27, "speed_km_per_s": 4.1, "lifetime_ps": 7.0, "percent_of_heat": 0.8}, {"branch": 3, "at": "q = (0, 1/17, 2/15)", "equivalent_wavevectors": 4, "frequency_cm-1": 44, "speed_km_per_s": 4.2, "lifetime_ps": 7.2, "percent_of_heat": 0.8}, {"branch": 3, "at": "q = (1/11, 0, 1/15)", "equivalent_wavevectors": 2, "frequency_cm-1": 26, "speed_km_per_s": 4.5, "lifetime_ps": 9.5, "percent_of_heat": 0.7}], "heat_capacity_weighted_anharmonic_linewidth_percent_of_frequency": 7.5, "that_linewidth_without_four_phonon_scattering_percent": 4.2, "cubic_forces_at_classical_thermal_displacements_percent_of_harmonic": 27, "four_phonon_percent_of_heat_carrying_phonons_scattering": 20, "tunnelling_percent_of_conductivity": 11}, "structure": {"cell": {"a": 7.286, "b": 4.447, "c": 4.825, "beta": 90.69}, "sites": [["Se", "4c", 0.1148, 0, 0.3256], ["S", "2a", 0, 0.3068, 0]], "relaxed_in": "r²SCAN+rVV10", "starting_structure": "a calculated one from the Alexandria database"}, "ground_state": {"method": "r²SCAN+rVV10", "program": "dft", "energy_above_hull_meV_per_atom": 35, "magnetic_order": "none"}, "notes_on_the_results": {"notes": ["The conductivity would be 30% higher without four-phonon scattering, and 4% lower in the relaxation-time approximation.", "Our own correction for the longest sound waves, which phono3py's mesh samples poorly, gives 6% of the conductivity.", "The grains' walls are taken to scatter every phonon. The conductivity in grains includes 0.10 W/(m K) of tunnelling, which was calculated again with the walls' scattering added to the modes' widths. The values by axis within one grain include tunnelling.", "Tunnelling isn't calculated again for the mean values without four-phonon scattering and with one isotope of each element, but is held at 0.10 W/(m K).", "By the fitted force constants, the lowest optical mode at Γ is 111 cm⁻¹, moving the atoms mostly along b, with 87% of its kinetic energy on Se and 13% on S; and the lowest mode of the waves that double the cell, at the zone-boundary point q = (1, 0, 0), is 41 cm⁻¹, with 73% of its kinetic energy on Se and 27% on S. A mode can be low because its atoms are heavy, so these shares needn't show which atom is held most loosely.", "At 600 K its phonons are strongly damped. Heat then also shifts their frequencies, which is left out, and can change the value by a third or more.", "A separate calculation of its harmonic spectrum, by frozen waves, found no imaginary mode at its own wavevectors.", "The remaining notes are on the crystal's structure and ground state.", "The crystal's relaxation began in space group P1 with 3 atoms in the primitive cell, and ended within 0.03 Å of the higher symmetry of space group C2."]}, "run_times": {"this_property": ["Drawing of randomly displaced supercells: 2 s on 4 vCPUs (AMD EPYC).", "r²SCAN+rVV10 single point, 78 runs: from 6 s (21 atoms, 18 k-points) to 22 s (30 atoms, 36 k-points) on 16 vCPUs (AMD EPYC), summing to 13 min.", "r²SCAN+rVV10 single point, 178 runs: from 9 s (18 atoms, 12 k-points) to 21 s (27 atoms, 9 k-points) on 4 vCPUs (AMD EPYC), summing to 42 min.", "r²SCAN DFPT permittivity and Born charges with their ground state (3 atoms, 210 k-points, 480-point k-mesh for the field's response in a reduced basis, 1,440-point k-mesh for the sum of the electric susceptibility): 84 s on 16 vCPUs (AMD EPYC).", "phono3py and FourPhonon, phonon Boltzmann transport with three-phonon scattering and randomly sampled four-phonon processes, after a fit of force constants to given forces (3 atoms, 5,610 three-phonon q-points): 9.4 min on 16 vCPUs (AMD EPYC).", "Together these used 9.1 vCPU-hours."]}}